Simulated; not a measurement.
{"material": "amorphous Sb₃₈As₂₀Te₄₂", "family": "infrared chalcogenide glasses", "design": {"base": "Te", "second": "As", "second_percent": 20, "third": "Sb", "third_percent": 38, "fourth": null, "fourth_percent": 0}, "nominal_atomic_percent": {"As": 20.0, "Sb": 38.0, "Te": 42.0}, "method": "One cell of this glass, which learned potentials quenched from the melt and DFT then relaxed. One cell's values scatter about the glass's. The melts were cooled under a load, which was chosen to bring six trial glasses near their measured densities. So fast a quench leaves more disorder than a real glass has, and the composition may really crystallise or unmix. VASP then calculated the cells in r²SCAN+rVV10 at one k-point, without spin. A cell counts as relaxed if no force is over 0.15 eV/Å. A learned potential proposes how the ions follow a strain or a field, and directions in which it slides are pinned. That can leave one cell's modulus a fifth too high. The moduli are Voigt's averages, an upper bound. Neighbours are counted within 0.4 Å of the sum of their covalent radii but not across four-membered rings, and their means are over the atoms. The mean bond length averages each kind of bond's median. The formation energy is from the elements' crystals and molecules, whose runs had their own cutoff and k-meshes, with no correction. The electrons' responses are plain r²SCAN's. The spectrum is of independent electrons on a finer mesh, with the empty bands raised by HSE06's shift. Tauc's line is fitted where α is 100,000 to 400,000 per cm. The index is at 1550 nm, from that spectrum alone. The index leaves out the defects' absorption, below the Tauc gap or under 0.25 eV in r²SCAN. A nearly gapless cell's index can be a fifth from the others'.", "check_against_measurements": {"summary": "Against measurements on chalcogenide films and glasses, this method's mean error, and its root-mean-square error in a change, were: density 3% low and 4% (32 cases, and 1 with no value); Young's modulus 14% low and 20% (32 cases); index 7% high and 11% (18 cases); dielectric constant κ 4% high and 24% (8 cases, and 2 with no value); Tauc gap 22% low and 29% (27 cases). Over amorphous materials of all sorts, they were 1% high and 2% for 50 bond lengths, and 1% high and 13% for 53 coordination numbers. Between like materials the Tauc gap did no better than predicting no change. There were too few cases to judge dielectric constant κ. No formation energy or thermal conductivity was compared.", "properties": {"density": {"bar": "met", "least_change_taken_as_resolved": "10%"}, "Young's modulus": {"bar": "missed, with an error in a change of 20%, against a bar of 13% and 44% for predicting no change", "least_change_taken_as_resolved": "22%"}, "refractive index": {"bar": "missed, with an error in a change of 11%, against a bar of 3.5% and 22% for predicting no change", "least_change_taken_as_resolved": "13%"}, "mean bond length": {"bar": "missed, with an error in a change of 2.7% among films, against a bar of 2% and 22% for predicting no change", "least_change_taken_as_resolved": "4%"}, "mean coordination number": {"bar": "missed, with an error in a change of 13% (15% among films), against a bar of 10% and 69% for predicting no change", "least_change_taken_as_resolved": "17%"}}, "failed": {"Tauc gap, between like materials": "an error in a change of 29%, against a bar of 9% and 24% for predicting no change"}}, "atoms_in_the_cell": {"As": 20, "Sb": 38, "Te": 42}, "density_g_per_cm3": 5.667, "youngs_modulus_gpa": 17.967, "mean_coordination": 2.68, "mean_bond_length_angstrom": 2.792, "formation_energy_ev_per_atom": 0.057, "refractive_index": 4.823, "tauc_gap_ev": 0.658, "bulk_modulus_gpa": 15.776, "shear_modulus_gpa": 6.857, "hse06_gap_between_levels_at_gamma_ev": 0.897, "failures": ["It gave no response to a field. The electrons didn't reach self-consistency."], "structure_from_the_learned_potential": {"cubic_cell_side_angstrom": 14.733, "positions_angstrom": {"As": [[12.192, 6.491, 11.039], [9.426, 14.705, 10.127], [3.785, 6.208, 12.572], [0.345, 11.458, 7.156], [7.585, 10.544, 3.872], [7.786, 13.77, 5.337], [10.547, 6.389, 12.886], [11.867, 14.616, 10.374], [2.053, 14.611, 3.11], [13.03, 12.95, 2.221], [10.674, 3.749, 10.029], [8.819, 2.279, 10.781], [9.326, 0.994, 7.879], [1.489, 5.417, 12.803], [14.3, 5.102, 4.905], [10.123, 9.651, 12.633], [10.119, 14.292, 6.051], [8.066, 8.774, 13.661], [7.555, 1.421, 4.764], [10.016, 8.498, 1.691]], "Sb": [[2.797, 4.962, 7.457], [0.097, 13.95, 7.976], [11.705, 8.381, 14.341], [5.285, 0.157, 13.228], [3.716, 7.873, 10.493], [3.138, 11.474, 0.388], [5.937, 1.768, 2.612], [0.35, 3.224, 0.318], [11.876, 11.91, 10.575], [12.0, 0.316, 13.001], [1.284, 0.26, 11.113], [12.092, 8.341, 3.358], [0.967, 13.399, 0.188], [0.232, 12.91, 4.123], [4.06, 13.763, 4.66], [12.051, 5.387, 3.406], [10.335, 7.865, 5.555], [5.019, 4.09, 11.501], [4.274, 5.43, 4.311], [8.863, 5.463, 8.969], [6.857, 2.515, 7.15], [6.776, 5.58, 0.135], [6.989, 11.698, 10.809], [0.254, 4.95, 10.455], [11.227, 4.103, 14.143], [10.517, 7.852, 9.436], [3.383, 13.33, 9.859], [9.21, 10.493, 5.953], [10.216, 1.896, 4.598], [9.545, 11.144, 2.103], [6.081, 7.307, 5.969], [1.018, 1.995, 4.432], [7.619, 8.976, 7.807], [0.435, 7.814, 13.511], [12.542, 8.221, 7.388], [7.869, 12.852, 13.295], [3.691, 8.983, 6.458], [1.67, 6.89, 2.038]], "Te": [[13.57, 8.702, 11.343], [5.31, 3.189, 14.378], [8.63, 4.812, 6.261], [11.657, 11.711, 4.078], [12.467, 11.529, 7.696], [5.327, 10.651, 8.028], [3.983, 10.822, 4.265], [10.615, 12.069, 13.597], [9.412, 11.624, 9.209], [6.835, 8.914, 11.359], [13.422, 5.571, 0.928], [9.273, 4.854, 1.312], [4.299, 7.752, 2.322], [6.944, 10.742, 0.243], [10.443, 0.852, 1.98], [4.207, 2.803, 5.78], [9.402, 1.756, 13.263], [5.232, 5.671, 8.677], [13.899, 10.891, 0.796], [13.609, 2.612, 12.477], [1.476, 10.517, 2.793], [14.665, 12.845, 12.362], [2.488, 0.988, 13.642], [13.724, 1.797, 2.377], [11.591, 2.407, 8.002], [6.692, 4.531, 3.187], [0.778, 7.414, 4.701], [4.368, 12.243, 12.523], [7.461, 7.964, 3.463], [2.435, 4.142, 2.378], [6.606, 14.159, 7.653], [1.385, 10.993, 9.493], [1.348, 7.181, 9.021], [2.055, 3.035, 9.402], [13.561, 0.439, 5.703], [4.961, 13.252, 1.763], [7.449, 5.436, 12.048], [2.726, 14.719, 7.271], [13.141, 5.389, 7.217], [7.898, 14.538, 1.664], [2.415, 9.536, 12.578], [5.458, 0.781, 10.514]]}}, "structure_relaxed_by_dft": {"cubic_cell_side_angstrom": 14.986, "positions_angstrom": {"As": [[12.494, 6.621, 11.307], [9.538, 0.142, 10.416], [3.708, 6.278, 12.8], [0.198, 11.765, 7.381], [7.749, 10.478, 4.098], [8.001, 13.956, 5.601], [10.689, 6.52, 13.066], [12.0, 14.936, 10.634], [1.985, 14.681, 3.12], [13.155, 13.17, 2.366], [10.954, 3.909, 10.241], [9.033, 2.528, 11.024], [9.607, 1.054, 8.114], [1.372, 5.585, 12.938], [14.425, 5.088, 4.847], [10.215, 9.898, 12.889], [10.349, 14.518, 6.319], [8.18, 8.93, 13.954], [7.576, 1.318, 4.931], [10.131, 8.618, 1.741]], "Sb": [[3.028, 4.975, 7.661], [0.011, 14.355, 7.983], [11.799, 8.537, 14.563], [5.209, 0.054, 13.224], [3.727, 8.099, 10.852], [3.109, 11.898, 0.335], [5.861, 1.892, 2.163], [0.291, 3.435, 0.263], [12.003, 12.211, 10.792], [12.199, 0.47, 13.25], [1.269, 0.168, 11.137], [12.275, 8.463, 3.37], [0.9, 13.842, 0.095], [0.162, 13.029, 4.193], [4.063, 13.816, 4.577], [12.157, 5.512, 3.424], [10.674, 7.977, 5.717], [4.966, 4.308, 11.46], [4.4, 5.257, 4.352], [9.195, 5.682, 9.148], [7.165, 2.34, 7.409], [6.791, 5.662, 0.072], [7.116, 11.82, 11.072], [0.27, 5.198, 10.497], [11.413, 4.342, 14.488], [10.956, 7.973, 9.55], [3.402, 13.558, 9.853], [9.417, 10.56, 6.151], [10.224, 1.863, 4.835], [9.596, 11.259, 2.292], [6.285, 7.347, 6.047], [0.976, 1.947, 4.291], [7.791, 8.991, 7.942], [0.418, 7.966, 13.804], [12.956, 8.383, 7.504], [7.936, 13.025, 13.594], [3.898, 9.108, 6.475], [1.858, 6.918, 2.01]], "Te": [[13.774, 8.903, 11.682], [5.952, 2.993, 14.512], [8.848, 4.885, 6.525], [11.814, 11.818, 4.173], [12.592, 11.69, 7.984], [5.534, 10.746, 8.09], [4.001, 10.842, 4.173], [10.646, 12.275, 13.945], [9.509, 11.995, 9.474], [6.999, 9.011, 11.617], [13.651, 5.751, 0.994], [9.349, 5.105, 1.304], [4.425, 7.834, 2.399], [7.019, 10.884, 0.254], [10.544, 0.894, 2.184], [4.27, 2.856, 6.062], [9.661, 1.964, 13.481], [5.434, 5.731, 8.97], [14.131, 11.311, 0.719], [13.804, 2.788, 12.771], [1.435, 10.745, 2.69], [14.955, 13.053, 12.532], [2.487, 1.068, 13.589], [13.997, 1.784, 2.206], [11.781, 2.54, 8.16], [6.839, 4.345, 3.247], [0.956, 7.233, 4.708], [4.302, 12.383, 12.611], [7.785, 7.877, 3.662], [2.683, 4.135, 2.25], [6.707, 14.349, 7.844], [1.401, 11.27, 9.631], [1.473, 7.408, 9.236], [2.24, 3.249, 9.759], [13.741, 0.506, 5.648], [5.032, 13.438, 1.81], [7.427, 5.645, 12.28], [2.685, 14.896, 7.309], [13.513, 5.516, 7.247], [8.001, 14.893, 1.776], [2.499, 9.635, 12.955], [5.459, 0.871, 10.626]]}}, "run_times": ["melt and quench on a learned NEP in LAMMPS, and an anneal on PET-MAD-S 1.6, 6 runs (100 atoms): 1,149 to 1,478 s each on 4 vCPUs (AMD EPYC).", "r²SCAN+rVV10 relaxation in VASP, 6 runs (100 atoms): 666 to 1,457 s each on 16 vCPUs (AMD EPYC, Intel Xeon).", "r²SCAN response to a field in VASP, with no result, 3 runs: 101 to 11,066 s each on 16 vCPUs (AMD EPYC).", "r²SCAN+rVV10 elastic constants in VASP, 6 runs (100 atoms): 850 to 1,960 s each on 16 vCPUs (AMD EPYC, Intel Xeon).", "HSE06 levels in VASP, 4 runs (100 atoms): 148 to 281 s each on 16 vCPUs (AMD EPYC, Intel Xeon).", "r²SCAN optical spectrum in VASP, 4 runs (100 atoms): 538 to 921 s each on 16 vCPUs (AMD EPYC, Intel Xeon).", "r²SCAN response to a field in VASP (100 atoms): 6,240 s on 16 vCPUs (AMD EPYC).", "r²SCAN+rVV10 force constants in VASP (100 atoms): 774 s on 16 vCPUs (AMD EPYC)."]}